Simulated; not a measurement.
{"material": "amorphous SiO₂/largely crystalline HfO₂ with an oxide layer of 50% Sc and 50% Sr", "family": "dipole layers between amorphous silica and largely crystalline hafnia", "design": {"dopant": "Sr", "codopant": "Sc", "share": 50}, "added_cations_1e14_per_cm2": {"Sc": 3.63, "Sr": 3.63}, "method": "Learned potentials made this structure. NEP89 quenched the two films, and PET-MAD relaxed them, and then, with every mass set to 25 u, melted the middle of the stack at 5000 K, held it at 3200 K for 4.5 ps, cooled it to 1400 K in 9 ps and then to 100 K, and relaxed it. r²SCAN at 500 eV (PAW, Γ point, dipole correction) then relaxed it for up to 12 steps, towards 0.12 eV/Å. Atoms tagged 0 stayed where the potentials put them, and those tagged 2 moved as one body. The undoped stacks' and crystalline oxides' values were calculated beforehand in the DFT code, with the same PAW files. A threshold shift is the vacuum step of a blank, which is the same stack with a layer of HfO₂, less this stack's.", "check_against_measurements": "This method missed its check: for six elements, differences between mean shifts were 0.32 V off, where 0.25 was allowed and predicting no change gives 0.44. That supports a large change's direction, and not its size. The other quantities are unchecked. Measured with Sc alone, in other stacks: −0.05 V for a whole film of its oxide, with fixed charge taken out (Adachi et al., ECS Transactions 11(4), 157, 2007). Measured with Sr alone, in other stacks: the most negative of five caps of unknown dose (Kirsch et al., Applied Physics Letters, 2008), whose shifts were 0.25 to 0.6 V in size (Sivasubramani et al., VLSI Symposium 2007).", "limits": "There is no silicon channel, gate metal or fixed charge, and the layer was put at the interface by hand. The potentials have no explicit long-range electrostatics. PET-MAD's energies favour large dipoles more than r²SCAN's do, so it probably exaggerates differences between layers. The slab's free faces can set its gap. The melt's height is fixed by an assumed volume for each oxide, which the added thickness mostly repeats.", "note": "This is one small glass. Its step scatters from glass to glass by 0.6 to 1.2 V, depending on the layer, so only the mean of many is a prediction. A state's shares are as the DFT code divides it among the atoms, and another division would give other shares.", "zero_of_the_shifts": "The blank only adds HfO₂ to HfO₂, which should shift nothing, yet its vacuum step lies 0.26 ± 0.05 V from that of the stack with no layer, for an unknown cause. So the zero of these shifts is unsure by about that much, and those from the blank were mostly more negative than the measured ones.", "threshold_shift_of_all_cells_V": {"mean": -0.715, "standard_error": 0.079, "cells": 128, "mean_from_the_stack_with_no_layer": -0.45}, "r2SCAN": {"vacuum_step_hafnia_less_silica_eV": -0.258, "slab_gap_eV": 4.378, "highest_filled_state_shares": {"O": 0.95, "Si": 0.0, "Hf": 0.05, "Sc": 0.0, "Sr": 0.0}, "lowest_empty_state_shares": {"O": 0.58, "Si": 0.17, "Hf": 0.04, "Sc": 0.17, "Sr": 0.04}, "threshold_shift_V": -1.564, "largest_force_left_eV_per_angstrom": 0.095, "dopants": {"Sc": {"effective_coordination_number": 4.26, "oxygen_bond_angstrom": 2.031, "share_of_its_oxygens_on_Si": 0.43, "share_of_its_oxygens_on_Hf": 0.5}, "Sr": {"effective_coordination_number": 5.05, "oxygen_bond_angstrom": 2.507, "share_of_its_oxygens_on_Si": 0.58, "share_of_its_oxygens_on_Hf": 0.53}}, "Si_O_Si_bridges": 43, "oxygens_on_one_Si": 10, "O_O_bonds": 0}, "structure_from_the_learned_potentials": {"cell_angstrom": [10.5, 10.5, 29.0], "elements": "O O Si O O O O O O Si Si Si Si O O Si O Si O O O Si Si O O Si O O Si O O O O Si O Si Si O O Si O O O O O O O O Si O O O Si O O O O Si Si Si Si O Si Si O O O O O Si O O Hf O O Hf O Hf Hf O O O Hf Hf O O Hf O Hf O Hf O O O Hf O Hf O O O O O Hf O O O O O O O O O O O O O O O O Hf O O Hf Hf O O O Hf O O Hf Hf O O O Hf O O Hf Hf O Hf Hf Hf O O Sc O O Sr O Sc O Sc O Sr O O Sc Sr O Sr", "tags": "110010010100100011101110111010101001111001101001011001010110000100111010212121212121211122222212111112212222111211112111111211222211222212212122111111111111111111", "positions_angstrom": [[9.334, 2.442, 12.569], [4.418, 8.671, 10.012], [0.344, 5.976, 6.341], [9.718, 9.804, 5.529], [2.912, 2.346, 9.211], [4.152, 6.838, 8.027], [7.251, 0.693, 5.413], [8.484, 4.161, 14.357], [0.529, 8.757, 7.648], [8.231, 9.05, 10.666], [0.458, 9.596, 9.02], [3.5, 6.407, 6.6], [4.558, 5.413, 11.79], [6.832, 5.11, 6.891], [0.654, 3.058, 8.072], [5.507, 4.121, 6.759], [7.149, 10.009, 9.902], [6.58, 9.629, 13.001], [7.834, 5.412, 9.274], [6.113, 8.684, 8.033], [0.732, 2.358, 10.687], [4.313, 3.156, 9.626], [7.562, 5.916, 10.76], [4.323, 5.068, 6.144], [0.746, 0.312, 12.313], [1.397, 9.379, 11.688], [8.675, 7.796, 14.782], [5.189, 3.599, 8.267], [1.28, 2.07, 9.176], [5.562, 2.706, 5.887], [6.026, 5.813, 11.177], [8.28, 10.356, 7.617], [4.389, 2.069, 13.231], [6.818, 10.139, 8.3], [4.544, 0.043, 5.497], [0.435, 2.004, 12.248], [1.322, 7.616, 16.022], [2.977, 9.315, 12.229], [1.114, 8.799, 14.965], [5.759, 1.071, 6.05], [3.595, 9.379, 7.648], [5.477, 8.534, 12.426], [5.242, 2.203, 10.59], [9.48, 6.137, 7.27], [1.292, 2.597, 13.436], [8.721, 3.647, 7.621], [3.735, 7.748, 5.638], [9.631, 9.344, 9.936], [0.486, 8.895, 6.014], [8.442, 4.986, 11.79], [7.976, 7.468, 10.686], [1.92, 6.02, 6.818], [4.563, 8.34, 8.452], [6.787, 3.057, 12.653], [1.916, 9.595, 5.569], [3.941, 4.394, 10.648], [0.292, 7.362, 5.444], [4.123, 8.335, 11.54], [5.577, 2.0, 12.189], [8.717, 0.44, 6.145], [3.476, 9.358, 6.019], [0.119, 4.393, 5.862], [10.071, 3.192, 6.856], [8.273, 3.716, 12.784], [9.642, 1.796, 6.144], [0.574, 0.648, 8.644], [0.451, 8.255, 12.261], [1.643, 9.3, 10.086], [3.659, 6.809, 11.719], [8.234, 5.179, 7.758], [8.095, 9.356, 12.303], [5.866, 0.78, 7.647], [6.671, 5.891, 22.06], [10.171, 8.345, 19.581], [4.922, 7.005, 21.769], [6.59, 6.798, 18.118], [6.67, 4.518, 23.532], [4.968, 4.177, 19.461], [1.423, 3.228, 23.16], [6.701, 0.35, 19.863], [3.173, 4.518, 23.531], [4.906, 0.334, 17.91], [8.422, 8.478, 23.156], [3.247, 1.701, 18.014], [1.424, 9.733, 21.573], [4.838, 5.536, 17.94], [8.444, 4.148, 19.469], [10.248, 3.123, 19.728], [3.171, 5.891, 22.057], [3.171, 9.768, 23.532], [10.172, 0.645, 22.056], [10.172, 4.521, 23.533], [3.172, 2.078, 23.587], [6.672, 7.327, 23.585], [1.424, 9.581, 19.404], [1.423, 4.482, 21.576], [10.164, 6.784, 18.279], [10.112, 5.632, 19.936], [8.461, 2.666, 18.073], [3.246, 3.076, 19.624], [6.925, 1.797, 16.026], [8.42, 4.483, 21.577], [8.422, 3.227, 23.16], [2.789, 6.881, 16.006], [10.172, 2.079, 23.584], [3.171, 7.327, 23.582], [4.922, 1.756, 21.769], [10.172, 7.33, 23.584], [9.008, 10.476, 14.792], [4.949, 8.041, 17.76], [6.675, 8.326, 19.568], [8.42, 9.732, 21.572], [8.25, 0.071, 17.717], [10.134, 0.368, 19.822], [1.485, 0.395, 17.903], [3.167, 0.341, 19.897], [8.421, 7.007, 21.768], [3.105, 8.343, 19.505], [6.723, 5.61, 19.813], [6.674, 1.633, 18.124], [8.395, 7.981, 17.662], [6.677, 3.072, 19.719], [10.309, 1.74, 18.165], [6.671, 0.642, 22.059], [1.281, 8.143, 17.613], [3.22, 5.632, 19.938], [10.171, 9.771, 23.526], [1.423, 8.478, 23.156], [4.921, 9.729, 21.575], [1.423, 1.759, 21.769], [8.386, 9.45, 19.408], [1.509, 4.213, 19.527], [4.923, 4.48, 21.574], [6.673, 2.077, 23.585], [6.672, 9.768, 23.531], [4.922, 8.475, 23.158], [6.669, 6.34, 16.069], [8.422, 1.758, 21.768], [3.171, 0.642, 22.06], [3.236, 6.812, 18.19], [1.421, 7.007, 21.767], [4.907, 9.494, 19.391], [10.171, 5.893, 22.06], [4.923, 3.226, 23.158], [10.222, 2.162, 16.156], [4.664, 5.098, 13.355], [8.647, 1.932, 15.125], [0.101, 6.475, 16.058], [3.162, 2.153, 16.046], [1.354, 3.83, 15.652], [6.4, 9.4, 14.579], [7.902, 9.358, 15.993], [1.458, 2.942, 17.928], [8.524, 5.981, 15.603], [6.262, 0.548, 12.368], [4.882, 7.219, 14.741], [5.043, 2.883, 17.82], [8.582, 5.438, 17.785], [9.9, 8.956, 13.8], [2.662, 0.707, 14.264], [1.459, 5.626, 18.096], [5.191, 3.325, 15.214]]}, "structure_after_r2SCAN": {"cell_angstrom": [10.5, 10.5, 29.0], "elements": "O O Si O O O O O O Si Si Si Si O O Si O Si O O O Si Si O O Si O O Si O O O O Si O Si Si O O Si O O O O O O O O Si O O O Si O O O O Si Si Si Si O Si Si O O O O O Si O O Hf O O Hf O Hf Hf O O O Hf Hf O O Hf O Hf O Hf O O O Hf O Hf O O O O O Hf O O O O O O O O O O O O O O O O Hf O O Hf Hf O O O Hf O O Hf Hf O O O Hf O O Hf Hf O Hf Hf Hf O O Sc O O Sr O Sc O Sc O Sr O O Sc Sr O Sr", "tags": "110010010100100011101110111010101001111001101001011001010110000100111010212121212121211122222212111112212222111211112111111211222211222212212122111111111111111111", "positions_angstrom": [[9.366, 2.393, 12.448], [4.44, 8.682, 9.998], [0.344, 5.976, 6.341], [9.718, 9.804, 5.529], [2.935, 2.317, 9.149], [4.152, 6.838, 8.027], [7.251, 0.693, 5.413], [8.578, 4.1, 14.237], [0.529, 8.757, 7.648], [8.239, 9.031, 10.624], [0.458, 9.596, 9.02], [3.5, 6.407, 6.6], [4.564, 5.384, 11.75], [6.832, 5.11, 6.891], [0.654, 3.058, 8.072], [5.507, 4.121, 6.759], [7.162, 10.012, 9.888], [6.644, 9.633, 12.932], [7.825, 5.384, 9.263], [6.113, 8.684, 8.033], [0.774, 2.367, 10.635], [4.318, 3.126, 9.598], [7.57, 5.906, 10.74], [4.323, 5.068, 6.144], [0.767, 0.269, 12.215], [1.468, 9.346, 11.619], [8.79, 7.829, 14.614], [5.189, 3.599, 8.267], [1.306, 2.056, 9.14], [5.562, 2.706, 5.887], [6.04, 5.784, 11.156], [8.28, 10.356, 7.617], [4.43, 2.044, 13.116], [6.818, 10.139, 8.3], [4.544, 0.043, 5.497], [0.469, 1.961, 12.168], [1.509, 7.635, 15.767], [3.032, 9.31, 12.181], [1.28, 8.856, 14.762], [5.759, 1.071, 6.05], [3.595, 9.379, 7.648], [5.545, 8.523, 12.364], [5.274, 2.156, 10.5], [9.48, 6.137, 7.27], [1.344, 2.572, 13.321], [8.721, 3.647, 7.621], [3.735, 7.748, 5.638], [9.641, 9.316, 9.907], [0.486, 8.895, 6.014], [8.491, 4.989, 11.739], [7.967, 7.456, 10.633], [1.92, 6.02, 6.818], [4.563, 8.34, 8.452], [6.826, 3.058, 12.521], [1.916, 9.595, 5.569], [3.944, 4.36, 10.618], [0.292, 7.362, 5.444], [4.17, 8.319, 11.521], [5.623, 1.974, 12.094], [8.717, 0.44, 6.145], [3.476, 9.358, 6.019], [0.119, 4.393, 5.862], [10.071, 3.192, 6.856], [8.322, 3.674, 12.678], [9.642, 1.796, 6.144], [0.574, 0.648, 8.644], [0.532, 8.19, 12.128], [1.692, 9.302, 10.017], [3.695, 6.796, 11.666], [8.234, 5.179, 7.758], [8.149, 9.344, 12.243], [5.866, 0.78, 7.647], [6.893, 5.853, 21.761], [10.382, 8.308, 19.312], [5.144, 6.966, 21.47], [6.782, 6.776, 17.853], [6.891, 4.48, 23.233], [5.176, 4.153, 19.176], [1.645, 3.189, 22.861], [6.92, 0.314, 19.578], [3.394, 4.48, 23.232], [5.125, 0.303, 17.632], [8.644, 8.439, 22.856], [3.451, 1.682, 17.791], [1.646, 9.694, 21.274], [5.022, 5.506, 17.636], [8.658, 4.119, 19.163], [10.428, 3.083, 19.448], [3.392, 5.853, 21.758], [3.393, 9.73, 23.233], [10.394, 0.606, 21.757], [10.394, 4.482, 23.233], [3.394, 2.039, 23.287], [6.894, 7.289, 23.286], [1.633, 9.548, 19.118], [1.645, 4.444, 21.277], [10.372, 6.768, 18.002], [10.34, 5.593, 19.634], [8.669, 2.683, 17.709], [3.458, 3.057, 19.374], [7.068, 1.689, 15.788], [8.642, 4.444, 21.278], [8.644, 3.189, 22.86], [2.959, 6.885, 15.738], [10.394, 2.041, 23.285], [3.393, 7.289, 23.283], [5.144, 1.718, 21.47], [10.394, 7.292, 23.284], [9.146, 10.502, 14.607], [5.148, 8.013, 17.453], [6.869, 8.299, 19.288], [8.642, 9.694, 21.273], [8.527, 0.084, 17.488], [10.362, 0.326, 19.543], [1.704, 0.356, 17.614], [3.382, 0.311, 19.601], [8.643, 6.968, 21.469], [3.319, 8.314, 19.223], [6.932, 5.578, 19.514], [6.884, 1.608, 17.873], [8.583, 7.97, 17.416], [6.907, 3.047, 19.436], [10.513, 1.697, 17.898], [6.893, 0.603, 21.76], [1.485, 8.124, 17.362], [3.424, 5.604, 19.638], [10.393, 9.732, 23.226], [1.645, 8.439, 22.857], [5.143, 9.691, 21.276], [1.645, 1.721, 21.47], [8.603, 9.412, 19.148], [1.701, 4.19, 19.242], [5.145, 4.442, 21.275], [6.894, 2.039, 23.286], [6.894, 9.73, 23.232], [5.144, 8.437, 22.859], [6.866, 6.28, 15.83], [8.643, 1.72, 21.469], [3.393, 0.603, 21.761], [3.429, 6.786, 17.916], [1.643, 6.969, 21.468], [5.113, 9.463, 19.102], [10.393, 5.854, 21.761], [5.145, 3.188, 22.859], [10.511, 2.104, 15.902], [4.665, 5.066, 13.307], [8.836, 1.956, 15.006], [0.289, 6.503, 15.779], [3.346, 2.181, 15.849], [1.585, 3.88, 15.447], [6.477, 9.4, 14.5], [8.048, 9.398, 15.817], [1.665, 2.898, 17.697], [8.714, 5.978, 15.375], [6.338, 0.542, 12.282], [5.073, 7.201, 14.64], [5.252, 2.852, 17.573], [8.812, 5.432, 17.492], [10.013, 8.975, 13.65], [2.675, 0.692, 14.207], [1.663, 5.586, 17.783], [5.357, 3.305, 15.051]]}, "run_times": ["melt and quench of 2 cells with the learned potential PET-MAD, 64 runs (162 atoms): 1,805 to 4,701 s each on 4 vCPUs (AMD EPYC, Intel Xeon).", "r²SCAN relaxation, 128 runs (162 atoms): 118 to 1,779 s each on 16 vCPUs (AMD EPYC, Intel Xeon).", "HSE06 single point, 4 runs (162 atoms): 430 to 992 s each on 16 vCPUs (AMD EPYC, Intel Xeon)."]}